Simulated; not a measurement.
{"formula": "TlN2F", "space_group": "Cm", "property": "relaxed structure and formation energy", "method": {"name": "r²SCAN+rVV10", "program": "our DFT code", "known_error": "On layered crystals in our tests, it missed measured formation enthalpies by 0.08 eV per atom and volumes by 1.9% on average. Its competing phases and elements may have used any of our builds. Put on one zero, their energies agreed within 0.13 meV per atom in nine of ten, but about one magnetic run in fifty ended in another state."}, "notes": ["The values with spin–orbit coupling rest on a further run, with no atom moved. All the others leave it out. In our tests on six compounds, our DFT code and VASP differed by 0.01 eV per atom on average in the coupling's effect on the formation energy.", "The hull is built from a list of measured and predicted phases of these elements, in the same method. Most of those were relaxed by a learned potential and then loosely by DFT, which in a few left the potential's cell as it was.", "Without spin–orbit coupling, which lowers free atoms of Tl, Pb, Bi and Po, the cohesive energy is too high.", "A label such as N1 counts that element's sites, in the structure's order.", "The formation energy is relative to hcp Tl, N₂ molecules and F₂ molecules.", "Our list of phases has no other structure of this formula, so none was compared.", "Without spin–orbit coupling, the gap in r²SCAN+rVV10 of a halide of Tl or Pb is typically about 10% too narrow.", "With spin–orbit coupling a gap in r²SCAN+rVV10 is usually too narrow, so it needn't be nearer the real one than the gap without."], "structure": {"cell": {"a": 6.623, "b": 3.778, "c": 7.104, "beta": 98.64}, "sites": [["Tl", "2a", 0, 0, 0], ["N", "2a", 0.1369, 0, 0.4592], ["N", "2a", 0.2659, 0, 0.5751], ["F", "2a", 0.6954, 0, 0.1583]], "relaxed_in": "r²SCAN+rVV10", "before_relaxation": {"source": "a calculated one from the Alexandria database", "space_group": "P1", "cell": {"a": 4.057, "b": 4.077, "c": 7.57, "alpha": 80.92, "beta": 88.06, "gamma": 61.34}, "sites": [["Tl", "1a", 0, 0, 0], ["N", "1a", 0.6949, 0.5405, 0.4274], ["N", "1a", 0.837, 0.3065, 0.542], ["F", "1a", 0.3212, 0.3806, 0.8791]]}}, "values": {"formation_energy_eV_per_atom": -0.862, "energy_above_hull_meV_per_atom": 106, "cohesive_energy_eV_per_atom": 4.07, "band_gap_eV": 3.43, "gap_is_direct": false, "least_direct_gap_eV": 3.7, "density_g_per_cm3": 4.75, "volume_Å3_per_atom": 21.97, "magnetic_order": "none", "formation_energy_with_spin_orbit_eV_per_atom": -0.821, "band_gap_with_spin_orbit_eV": 3.33, "least_direct_gap_with_spin_orbit_eV": 3.6, "dimensions_of_bonding": 2, "is_polar": true, "nearest_neighbours_Å": {"N–N": 1.09, "Tl–F": 2.45}, "neighbours": {"Tl": "3 F (1 at 2.45 and 2 at 2.46 Å) [TlF₃ trigonal pyramid]", "N1": "1 N at 1.09 Å", "N2": "1 N at 1.09 Å", "F": "3 Tl (1 at 2.45 and 2 at 2.46 Å)"}, "shortest_distances_of_other_pairs_Å": {"Tl–Tl": 3.78}, "lowest_mixture_of_other_formulas": [{"formula": "N2", "space_group": "P4_2/mnm", "share_of_atoms": 0.5, "formation_energy_eV_per_atom": -0.047, "structure_is_from": "the Materials Project"}, {"formula": "TlF", "space_group": "Pbcm", "share_of_atoms": 0.5, "formation_energy_eV_per_atom": -1.889, "structure_is_from": "the Materials Project"}], "energy_above_that_mixture_meV_per_atom": 106}, "notes_on_the_results": {"notes": ["DFT reaches this structure both by itself and after a learned potential has taken the relaxation's first steps. No distortion of lower symmetry was looked for, except any that an order of spins or orbitals brings, so the crystal may be unstable against one.", "The crystal's relaxation began in space group P1 with 4 atoms in the primitive cell, and ended within 0.03 Å of the higher symmetry of space group Cm.", "Through its 3 F, Tl shares corners with 6 Tl (Tl–F–Tl 100 to 102°). That count leaves out N.", "The strongest bonds, judged by their lengths, form layers and separate N₂ groups, and the shortest contact between those is N–F at 2.92 Å.", "No moments survive from a start with parallel spins.", "The band gap is indirect, from a point near k = (0, 0.66, 0) to the zone-boundary point k = (1, 0, 0). The least direct gap lies at the zone-boundary point k = (1, 0, 0). Here k is in the reciprocal axes of the conventional cell."]}, "run_times": {"relaxation_and_ground_state": ["The learned potential PET-MAD, first guess at the structure, which DFT may not use (4 atoms): 14 s on 4 vCPUs (Intel Xeon).", "Our DFT code, r²SCAN+rVV10 single point, 3 runs (4 atoms): from 10 s (80 k-points) to 20 s (108 k-points, spin-polarised) on 4 vCPUs (Intel Xeon), summing to 44 s.", "Our DFT code, r²SCAN+rVV10 relaxation, 4 runs (4 atoms): from 7 s (80 k-points, 2 steps) to 29 s (108 k-points, 11 steps) on 4 vCPUs (Intel Xeon), summing to 62 s.", "Our DFT code, r²SCAN+rVV10 relaxation (4 atoms, 480 k-points, 2 steps): 11 s on 16 vCPUs (Intel Xeon).", "Our DFT code, r²SCAN+rVV10 single point with band energies, 3 runs (4 atoms, 108 k-points): from 6 s (bands at 45 k-points) to 18 s (bands at 97 k-points) on 4 vCPUs (Intel Xeon), summing to 38 s.", "Our DFT code, r²SCAN+rVV10+SOC single point with band energies (4 atoms, 80 k-points, bands at 13 k-points): 17 s on 4 vCPUs (Intel Xeon).", "Our DFT code, r²SCAN+rVV10+SOC single point with band energies (4 atoms, 80 k-points, with a search for the band edges over many further k-points): 6 s on 16 vCPUs (Intel Xeon).", "Together these used 16 vCPU-minutes."]}}